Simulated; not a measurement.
{"formula": "Cu2HgSnTe4", "space_group": "I-42m", "property": "point defect", "of": {"defect": "interstitial H"}, "method": {"name": "r²SCAN+rVV10 supercell at one k-point, searched from several starting structures in PBEsol, corrected for its size, and set against HSE06's band edges", "program": "VASP 6.6.1, with our DFT code for the band edges and the permittivity, and pydefect 0.10.1 for the correction", "known_error": "Hydrogen's levels were 0.07 eV from measured ones on average in eight semiconductors; formation energies were 0.5 eV off for Schottky and Frenkel pairs, nearly all in halides, and a like calculation of neutral oxygen vacancies was 0.8 eV off; those tests had no host whose gap r²SCAN closes."}, "notes": ["Charges from +1 to −3 were calculated, in a supercell of 48 atoms whose images lie 11.6 Å apart. There, at one mean-value k-point, away from Γ, VASP relaxed 17 defect structures with PBEsol, and then, with r²SCAN+rVV10, the best at each charge that the defect held. A relaxation stops, often at its first step in the second functional, once it is predicted to gain under 4 meV more in the first or 8 meV in the second, and that gain is counted. One that runs out of steps may have up to 50 meV left. The size correction (after Kumagai and Oba) uses a static permittivity of 13.0 to 14.7 by axis, from our DFT code's perturbation theory with r²SCAN. That functional gives this crystal next to no gap, so the permittivity is a rough one, from a coarse k-mesh that avoids the points of high symmetry, and with the response to a field in HSE06.", "H₂ is taken as no richer than at 1000 K and 1 bar, and all else is at 0 K.", "The remaining notes are on the crystal's structure and ground state.", "r²SCAN+rVV10 puts Cu's and Ag's filled d levels too high, so such a compound's gap is typically 0.6 to 1.1 eV too narrow, and can close."], "caution": "Some of these results are doubtful; see the notes after them.", "structure": {"cell": {"a": 6.22, "c": 12.295}, "sites": [["Cu", "4d", 0, 0.5, 0.25], ["Hg", "2a", 0, 0, 0], ["Sn", "2b", 0, 0, 0.5], ["Te", "8i", 0.2476, 0.2476, 0.3574]], "relaxed_in": "r²SCAN+rVV10", "starting_structure": "a calculated one from the Materials Project"}, "values": {"host_band_gap_eV": 0.39, "stable_charges": [1, 0], "transition_levels": [{"charges": "+1/0", "above_valence_band_eV": 0.38, "below_conduction_band_eV": 0.01, "kind": "shallow donor"}], "formation_energy_with_fermi_level_at_valence_band_top_eV": {"+1": 1.42, "0": 1.79, "-1": 2.71}, "formation_energy_with_fermi_level_in_mid_gap_eV": 1.61, "growth_for_these_energies": {"favours_the_defect": "most", "chemical_potentials_from_elements_at_0_K_eV": {"H": -0.71}, "in_equilibrium_with": ["H₂ gas at 1000 K and 1 bar"]}}, "ground_state": {"method": "r²SCAN+rVV10", "program": "our DFT code", "energy_above_hull_meV_per_atom": 2, "magnetic_order": "none"}, "notes_on_the_results": {"notes": ["Aligned by the mean electrostatic potential, HSE06's valence-band top lies 0.36 eV below r²SCAN+rVV10's, and its conduction-band bottom 0.12 eV above r²SCAN+rVV10's, whose bands overlap by 0.10 eV with the supercell's settings. Since its bands meet or nearly do, r²SCAN+rVV10's edges needn't be the same states as HSE06's, so whatever rests on them is rough. Spin–orbit coupling is left out, and may narrow that gap by up to a few tenths of an eV. Unless it is said below, a deep level stays put while those edges move, so its depth changes by that edge's shift.", "The level (+1/0) is shallow: no deeper state of its electron was found by a search that began in PBEsol, and a hydrogen-like model with a calculated band mass of 0.15 free-electron masses binds it by under 0.01 eV. No negative state was found to be stable in the gap (though the crossing (+1/−1) lies only 0.26 eV inside the conduction band).", "At a charge of +1, it has 1 Te at 1.72 Å and 1 Cu at 1.75 Å.", "At a charge of −1 it or the atoms near it can rearrange, but the best such structure that was found misses being stable by 0.53 eV where it comes nearest: it has 1 Cu at 1.75 Å and 1 Te at 1.83 Å.", "With the Fermi level at the valence-band top, the formation energy is 4.33 eV at a charge of −2 and 5.46 eV at −3. By these runs those charges are never stable, and in a larger cell the defect may not keep them.", "Only its likeliest places were calculated, so a lower one may have been missed. With so narrow a gap in r²SCAN the bands are far from parabolic, so the band mass is rough, and so is a shallow level's depth. Only the nearest neighbours are listed, so longer bonds may be left out."]}, "run_times": {"this_property": ["Our DFT code, r²SCAN single point, 2 runs (8 atoms): 10 s (36 k-points) and 32 s (392 k-points) on 4 vCPUs (Intel Xeon).", "Our DFT code, r²SCAN single point with band energies, 2 runs (8 atoms, 200 k-points): 13 s (bands at 100 k-points) and 20 s (bands at 301 k-points) on 16 vCPUs (AMD EPYC).", "Our DFT code, r²SCAN single point with band energies, 2 runs (8 atoms): 13 s (75 k-points, bands at 4 k-points) and 23 s (200 k-points, bands at 7 k-points) on 4 vCPUs (Intel Xeon).", "Our DFT code, HSE06 single point with band energies, 2 runs (8 atoms, 75 k-points): 35 s (bands at 1 k-point) and 80 s (bands at 3 k-points) on 16 vCPUs (AMD EPYC).", "Our DFT code, HSE06 single point (8 atoms, 75 k-points): 46 s on 16 vCPUs (AMD EPYC).", "Our DFT code, r²SCAN DFPT permittivity and Born charges with their ground state, stopped by an error (8 atoms, 32 k-points): 15 s on 16 vCPUs (AMD EPYC).", "Our DFT code, HSE06 DFPT permittivity and Born charges with their ground state (8 atoms, 32 k-points): 32 min on 16 vCPUs (AMD EPYC).", "Our DFT code, r²SCAN DFPT Γ-point phonons with their ground state (8 atoms, 32 k-points): 43 min on 4 vCPUs (Intel Xeon).", "pydefect, finite-size charge corrections, 22 runs: 2 to 3 s each on 4 vCPUs (AMD EPYC), summing to 55 s.", "Its runs, timed or not, include those on the perfect crystal, and any on an element, but not those behind its hull of competing phases."]}}